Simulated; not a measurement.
{"formula": "Cu2SiSe3", "space_group": "Cmc2_1", "property": "elastic stiffness", "method": {"name": "r²SCAN, from the stresses under strains of about 1% with the atoms relaxed, at 0 K", "program": "our DFT code", "known_error": "In our tests of r²SCAN on semiconductors and insulators without moments, the bulk modulus was typically 6% from the measured one (167 crystals), and the shear modulus 4%, mostly too high (57)."}, "notes": ["The constants are the independent ones, in Voigt's notation, with x along a and y in the plane of a and b.", "The first three moduli are a polycrystal's, as Hill's means of Reuss's and Voigt's bounds, and they give the sound speeds and the Debye temperature. The hydrostatic bulk modulus is a single crystal's, in the limit of zero pressure. The minimum conductivity is Cahill's estimate of what vibrations alone would carry in the same solid fully disordered, at high temperature, and isn't the crystal's.", "An elastically stable crystal can still have unstable vibrations.", "The remaining notes are on the crystal's structure and ground state.", "r²SCAN puts Cu's and Ag's filled d levels too high, so such a compound's gap is typically 0.6 to 1.1 eV too narrow, and can close."], "values": {"bulk_modulus_GPa": 71.6, "shear_modulus_GPa": 31.7, "young_modulus_GPa": 82.8, "poisson_ratio": 0.31, "elastically_stable": true, "elastic_constants_GPa": {"C11": 118, "C12": 53.0, "C13": 40.7, "C22": 116, "C23": 41.7, "C33": 141, "C44": 24.7, "C55": 27.4, "C66": 30.6}, "density_g_per_cm3": 5.24, "hydrostatic_bulk_modulus_GPa": 71.6, "bulk_modulus_bounds_GPa": [71.6, 71.6], "shear_modulus_bounds_GPa": [30.8, 32.5], "universal_anisotropy_index": 0.27, "bulk_over_shear_modulus": 2.26, "young_moduli_along_x_y_z_GPa": [89.6, 87.7, 121], "linear_compressibilities_along_x_y_z_per_TPa": [4.83, 4.89, 4.26], "longitudinal_sound_speed_km_per_s": 4.66, "transverse_sound_speed_km_per_s": 2.46, "mean_sound_speed_km_per_s": 2.75, "debye_temperature_K": 298, "minimum_lattice_thermal_conductivity_W_per_m_K": 0.71}, "measured": ["Measured on Cu2SiSe3 (β, monoclinic, Cc): density 5.237 g/cm³ (X-ray density).", "Measured on Cu2SiSe3 (β, monoclinic, Cc): density 5.15 g/cm³."], "structure": {"cell": {"a": 11.557, "b": 6.717, "c": 6.399}, "sites": [["Cu", "8b", 0.1627, 0.1639, 0], ["Si", "4a", 0, 0.3303, 0.4717], ["Se", "4a", 0, 0.3391, 0.8485], ["Se", "8b", 0.1639, 0.1739, 0.3731]], "relaxed_in": "r²SCAN", "starting_structure": "a calculated one from the Open Quantum Materials Database"}, "ground_state": {"method": "r²SCAN", "program": "our DFT code", "energy_above_hull_meV_per_atom": 24, "magnetic_order": "none"}, "repeats": [{"of": "small strains", "report": ["VASP relaxed and strained the crystal again, in r²SCAN.", "Elastic constants in GPa (atoms relaxed under strains of about 1%, x along a and y in the plane of a and b): C₁₁ = 119, C₁₂ = 53.2, C₁₃ = 41.3, C₂₂ = 117, C₂₃ = 42.4, C₃₃ = 141, C₄₄ = 24.8, C₅₅ = 27.4, C₆₆ = 30.9.", "A polycrystal, by Hill's mean: bulk modulus 72.2 GPa, shear modulus 31.8 GPa, Young's modulus 83.2 GPa, Poisson's ratio 0.31."], "run_times": {"this_calculation": ["The learned potential PET-OMat, finite-difference Hessian to precondition DFT's relaxation, 7 runs (12 atoms): 9 to 12 s each on 4 vCPUs (Intel Xeon), summing to 73 s."]}}], "run_times": {"this_property": ["Our DFT code, r²SCAN relaxation in a fixed cell for the elastic constants, 7 runs (12 atoms, 216 k-points): from 19 s (2 steps) to 64 s (5 steps) on 16 vCPUs (AMD EPYC), summing to 5.8 min."]}}